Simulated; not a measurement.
{"formula": "Ba8Cr3N8", "space_group": "C2/m", "property": "Bader charges", "method": {"name": "r²SCAN, with Bader's analysis of the density", "program": "our DFT code", "known_error": "In our tests on over 100 crystals, our DFT code's and VASP's mean charges of an element differed by 0.01 e in the median, and by about 0.3 e at most, in perchlorates, where our DFT code's match a calculation with all the electrons."}, "notes": ["Sites are numbered by element in the order of the structure's list, and are given only where an element's atoms differ by 0.05 e or more.", "A Bader charge is not an oxidation state: in a salt it's usually smaller, and in an alloy it also counts how the atoms share the space.", "Our own script averages the atoms' charges, and gives any maximum of the density on a bond between two like atoms of a non-metal or metalloid to those atoms.", "The remaining notes are on the crystal's structure and ground state.", "r²SCAN can choose the wrong magnetic order, or give one to a crystal that really has none.", "r²SCAN puts the magnetic metals Cr, Fe and Co too low in energy beside many of their compounds, so this crystal's energy above the hull may be too high."], "caution": "The crystal's structure or ground state is in some doubt; see the notes after the results.", "structure": {"cell": {"a": 20.214, "b": 5.61, "c": 8, "beta": 106.86}, "sites": [["Ba", "4i", 0.0989, 0, 0.4446], ["Ba", "4i", 0.1675, 0, 0.9664], ["Ba", "4i", 0.2995, 0, 0.6988], ["Ba", "4i", 0.4687, 0, 0.2273], ["Cr", "2a", 0, 0, 0], ["Cr", "4i", 0.3132, 0, 0.2994], ["N", "4i", 0.023, 0, 0.8025], ["N", "4i", 0.233, 0, 0.3332], ["N", "4i", 0.3192, 0, 0.0918], ["N", "4i", 0.387, 0, 0.4745]], "relaxed_in": "r²SCAN", "starting_structure": "a guess, made by putting other elements into a known structure and scaling its cell"}, "values": {"mean_charges_e": {"Ba": 1.3, "Cr": 0.79, "N": -1.59}, "charges_of_unlike_sites_e": {"Cr1": 0.11, "Cr2": 1.13, "N1": -1.7, "N2": -1.56, "N3": -1.53, "N4": -1.58}, "mean_basin_volumes_Å3": {"Ba": 28.0, "Cr": 20.3, "N": 18.6}}, "ground_state": {"method": "r²SCAN", "program": "our DFT code", "energy_above_hull_meV_per_atom": 83, "magnetic_order": "antiferromagnetic"}, "notes_on_the_results": {"notes": ["The remaining notes are on the crystal's structure and ground state.", "In its magnetic order, a distortion strains the crystal by up to 0.5% and shifts atoms by up to 0.03 Å, which is averaged out in the structure that is given.", "Calculated moments can open a gap as narrow as this crystal's in one that is really a metal, as r²SCAN's do in TaSe₂, though a real gap may also be wider."]}, "run_times": {"this_property": ["Our DFT code, r²SCAN single point with Bader charges (38 atoms, 120 k-points, spin-polarised): 5.5 min on 16 vCPUs (AMD EPYC)."]}}